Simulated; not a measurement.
{"formula": "Bi2OS2", "space_group": "P4/nmm", "property": "Seebeck coefficient against doping and temperature", "of": {"carriers": "electrons"}, "method": {"name": "Boltzmann equation at a constant relaxation time, on r²SCAN's bands with spin–orbit coupling and without rVV10", "program": "The DFT code and BoltzTraP2 26.3.1", "known_error": "In our tests on 18 doped crystals with gaps under 1 eV in r²SCAN, it missed 76 measured coefficients by 24 μV/K in the median, and nine in ten by under 100. Our checks add no k-points between the lines that a note describes, so a value can occasionally be off by several times what they show, above all where many bands cross near an edge, as in a supercell."}, "notes": ["The undoped values hang on the gap, and the coefficient above all on the assumption that electrons and holes have the same relaxation time. At 300 K they hold only for a perfect crystal, since a real one's defects can outnumber so few carriers.", "Each mass is that of one parabolic band with as many electrons and the same conductivity or Seebeck coefficient. Those are of the electrons alone, and count the undoped crystal's own among them.", "While one sign of carrier conducts, the coefficient depends on how the relaxation time changes with energy, and not on its length. The second set of values has scattering in proportion to the density of states, which in doped crystals missed measurements by more, nearly always falling short, and sometimes had the wrong sign.", "The highest power factor is sought among the dopings of 10¹⁷ to 10²¹ per cm³ that give the coefficient the carriers' own sign, and leave the Fermi level within 0.5 eV of the gap.", "Doping only moves the Fermi level in the static crystal's bands, which is crude at 10²¹ per cm³. Phonon drag and polarons are left out, and whether the crystal can be so doped or so heated isn't calculated.", "The remaining notes are on the crystal's structure and ground state.", "The ground state's two gaps alone don't show whether spin–orbit coupling has inverted the bands.", "Without spin–orbit coupling, the gap in r²SCAN+rVV10 of a compound of Pb, Bi or Po can be far wider than the real one, as it is in PbTe and Bi₂Te₃.", "With spin–orbit coupling a gap in r²SCAN+rVV10 is usually too narrow, unless the bands are inverted, so it needn't be nearer the real one than the gap without."], "caution": "Some of these results are doubtful; see the notes after them.", "values": {"net_doping_per_cm3": [1e+18, 1e+19, 1e+20, 1e+21], "seebeck_coefficient_microvolt_per_K": {"300 K": [-470, -272, -90, -19], "600 K": [-337, -334, -146, -44], "900 K": [-89, -261, -186, -69]}, "seebeck_coefficient_with_scattering_by_density_of_states_microvolt_per_K": {"300 K": [-465, -267, -82, 2], "600 K": [-348, -319, -124, 0], "900 K": [-111, -251, -152, -8]}, "seebeck_coefficient_by_axis_microvolt_per_K": {"a": {"300 K": [-470, -272, -90, -19], "600 K": [-337, -334, -146, -43], "900 K": [-89, -261, -186, -68]}, "c": {"300 K": [null, null, null, -64], "600 K": [null, null, null, -148], "900 K": [null, null, null, -202]}}, "conductivity_over_relaxation_time_1e18_per_ohm_m_s": {"300 K": [0.15, 1.5, 13, 73], "600 K": [0.2, 1.3, 12, 73], "900 K": [1.1, 1.6, 11, 73]}, "conductivity_over_relaxation_time_by_axis_1e18_per_ohm_m_s": {"a": {"300 K": [0.23, 2.2, 20, 110], "600 K": [0.3, 2.0, 18, 110], "900 K": [1.6, 2.4, 17, 110]}, "c": {"300 K": [null, null, null, 0.51], "600 K": [null, null, null, 0.61], "900 K": [null, null, null, 0.79]}}, "undoped_seebeck_coefficient_microvolt_per_K": {"300 K": -117, "600 K": -65, "900 K": -55}, "undoped_seebeck_coefficient_with_scattering_by_density_of_states_microvolt_per_K": {"300 K": -216, "600 K": -106, "900 K": -81}, "undoped_seebeck_coefficient_by_axis_microvolt_per_K": {"a": {"300 K": -117, "600 K": -65, "900 K": -55}, "c": {"300 K": null, "600 K": null, "900 K": null}}, "undoped_conductivity_over_relaxation_time_1e18_per_ohm_m_s": {"300 K": 0.00059, "600 K": 0.15, "900 K": 1.0}, "undoped_conductivity_over_relaxation_time_by_axis_1e18_per_ohm_m_s": {"a": {"300 K": 0.00089, "600 K": 0.22, "900 K": 1.6}, "c": {"300 K": null, "600 K": null, "900 K": null}}, "undoped_carriers_of_each_sign_per_cm3": {"300 K": 2200000000000000.0, "600 K": 6.2e+17, "900 K": 5e+18}, "fermi_level_above_the_conduction_band_bottom_eV": {"300 K": [-0.09, -0.03, 0.07, 0.43], "600 K": [-0.21, -0.1, 0.05, 0.42], "900 K": [-0.24, -0.17, 0.02, 0.41]}, "conductivity_mass_in_electron_masses": {"300 K": [0.19, 0.19, 0.22, 0.39], "600 K": [0.21, 0.22, 0.23, 0.39], "900 K": [0.24, 0.24, 0.25, 0.39]}, "seebeck_mass_in_electron_masses": {"300 K": [0.83, 0.81, 0.68, 0.62], "600 K": [0.69, 0.69, 0.63, 0.73], "900 K": [0.64, 0.64, 0.62, 0.79]}, "highest_power_factor_over_relaxation_time_1e10_W_per_m_K2_s": {"300 K": 14, "600 K": 26, "900 K": 39}, "doping_at_that_power_factor_per_cm3": {"300 K": 3e+19, "600 K": 7e+19, "900 K": 1e+20}, "seebeck_coefficient_at_that_power_factor_microvolt_per_K": {"300 K": -172, "600 K": -170, "900 K": -166}, "gap_of_these_bands_eV": 0.5}, "structure": {"origin_choice": 2, "cell": {"a": 3.948, "c": 13.913}, "sites": [["Bi", "2c", 0.25, 0.25, 0.0898], ["Bi", "2c", 0.25, 0.25, 0.6331], ["O", "2a", 0.75, 0.25, 0], ["S", "2c", 0.25, 0.25, 0.3924], ["S", "2c", 0.25, 0.25, 0.8129]], "relaxed_in": "r²SCAN+rVV10", "starting_structure": "a calculated one from the Materials Project"}, "ground_state": {"method": "r²SCAN+rVV10", "program": "dft", "energy_above_hull_meV_per_atom": 0, "magnetic_order": "none"}, "notes_on_the_results": {"notes": ["The undoped crystal's own electrons and holes change the coefficient by 10 μV/K or more up to 10¹⁸ per cm³ at 600 K and up to 10¹⁹ at 900 K, and the second set's often at heavier doping and lower temperature too. Those values hang on the gap, and on giving electrons and holes the same relaxation time. r²SCAN usually makes a gap too narrow. HSE06 gives these bands a gap of 0.64 eV.", "The bands have a gap of 0.50 eV, against a gap of 1.10 eV without spin–orbit coupling.", "The sums count the calculated bands' states within 1.2 eV of the band edges, with BoltzTraP2's limit on the Fermi function's argument (fd._FD_XMAX) set to 60. For the second set, our script finds the mean squared velocity at each energy in bins of 0.005 meV, on up to eight randomly shifted k-meshes.", "BoltzTraP2 interpolated the bands from 562 k-points that symmetry leaves distinct, and misses further points near the edges by about 1 meV. The crystal's lattice planes lie up to 13.9 Å apart, so each k-point near a band edge was put on a line of 16 across the zone, at right angles to those planes. As a check, the sums were repeated with lines of half as many, and with a Fourier series that is smoother from one line to the next, each time with other random shifts. That changes the given tables of Seebeck coefficients and conductivities by 5% or less, with a coefficient's size taken as at least 86 μV/K and at most 500. Any that it changes by over 5%, or doesn't give, is null, as is an axis's coefficient wherever its conductivity is. So is any mass or power factor that rests on one, or itself changes by over 10%, or whose best doping isn't settled.", "The values without an axis are for grains of all orientations side by side. It can conduct under 5% as well along c as it does at best, so the coefficient there is of little use, and a few carriers of the other sign can set it."]}, "run_times": {"this_property": ["r²SCAN single point, 2 runs (10 atoms): 5 s (50 k-points) and 6 s (196 k-points) on 4 vCPUs.", "r²SCAN single point with band energies, 6 runs (10 atoms, 50 k-points): from 5 s (bands at 7 k-points) to 9 s (bands at 10 k-points) on 4 vCPUs, summing to 46 s.", "r²SCAN+SOC single point with band energies, 4 runs (10 atoms, 50 k-points): from 16 s (bands at 30 k-points) to 94 s (bands at 144 k-points) on 16 vCPUs (AMD EPYC), summing to 2.8 min.", "r²SCAN+SOC single point with band energies, 2 runs (10 atoms, 50 k-points, bands at 137 k-points): 10 to 11 min each on 4 vCPUs (Intel Xeon).", "BoltzTraP2, band interpolation and Boltzmann transport, 3 runs (10 atoms, 8 bands): from 23 s to 31 s (both of those: 562 irreducible k-points) on 4 vCPUs (AMD EPYC), summing to 81 s.", "Together these used 2.3 vCPU-hours."]}}